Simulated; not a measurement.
{"formula": "Cr3Ge", "space_group": "Pm-3n", "property": "a calculation that gave no result", "of": {"calculation": "quasi-harmonic phonons", "settings": {"functional": "r2SCAN", "axes": false}}, "method": {"name": "quasi-harmonic phonons, for the crystal as relaxed in r²SCAN", "program": "dft"}, "notes": ["The remaining notes are on the crystal's structure and ground state.", "r²SCAN puts the magnetic metals Cr, Fe and Co too low in energy beside many of their compounds, so one that has been made can seem unstable, most of all where that element is among its competing phases.", "r²SCAN can give a metal moments that are too large, or that the real one lacks, and can choose the wrong order."], "caution": "Some of these results are doubtful; see the notes after them.", "structure": {"cell": {"a": 4.676}, "sites": [["Cr", "6c", 0.25, 0, 0.5], ["Ge", "2a", 0, 0, 0]], "relaxed_in": "r²SCAN", "starting_structure": "a calculated one from the Materials Project"}, "ground_state": {"method": "r²SCAN", "program": "dft", "energy_above_hull_meV_per_atom": 37, "magnetic_order": "antiferromagnetic"}, "notes_on_the_results": {"notes": ["The expansion isn't settled, since in at least one of its runs a moment ended 0.3 μB from its value in the relaxed crystal, because either the moments are delicate or that run settled in another magnetic state.", "The remaining notes are on the crystal's structure and ground state.", "In its magnetic order, a distortion strains the crystal by up to 0.8% and shifts atoms by up to 0.01 Å, which is averaged out in the structure that is given."]}, "run_times": {"this_calculation": ["The learned potential PET-OMat, relaxation, and quasi-harmonic phonons in supercells (8-atom unit cell): 59 s on 4 vCPUs (AMD EPYC).", "r²SCAN single point, 10 runs (8 atoms, 864 k-points, spin-polarised): 48 to 72 s each on 4 vCPUs (AMD EPYC), summing to 10 min.", "Together these used 45 vCPU-minutes."]}}